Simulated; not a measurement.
{"formula": "Y2CuAl3", "space_group": "Cm", "property": "relaxed structure and formation energy", "method": {"name": "r²SCAN", "program": "dft", "known_error": "On alloys and other crystals with few anions or none in our tests, it missed measured formation enthalpies by 0.05 eV per atom and volumes by 1.5% on average. Its competing phases and elements may have used any of our builds. Put on one zero, their energies agreed within 0.13 meV per atom in nine of ten, but about one magnetic run in fifty ended in another state."}, "notes": ["A learned potential took the relaxation's first steps, and DFT finished it. No distortion of lower symmetry was looked for, except any that an order of spins or orbitals brings, so the crystal may be unstable against one.", "The hull is built from a list of measured and predicted phases of these elements, in the same method. Most of those were relaxed by a learned potential and then loosely by DFT, which in a few left the potential's cell as it was.", "In our tests the cohesive energies of 22 transition metals missed by 0.4 eV per atom on average, and a compound carries its elements' errors in proportion.", "The states at the Fermi level are averaged over about 0.1 eV.", "A label such as Y1 counts that element's sites, in the structure's order.", "The formation energy is relative to hcp Y (ferromagnetic in r²SCAN, unlike the real metal; the moments lower that metal by about 40 meV per Y atom), fcc Cu and fcc Al."], "caution": "Some of these results are doubtful; see the notes after them.", "structure": {"cell": {"a": 10.401, "b": 4.444, "c": 7.177, "beta": 132.79}, "sites": [["Y", "2a", 0, 0, 0], ["Y", "2a", 0.0795, 0, 0.5789], ["Cu", "2a", 0.3687, 0, 0.5592], ["Al", "2a", 0.374, 0, 0.1804], ["Al", "2a", 0.6868, 0, 0.9732], ["Al", "2a", 0.7107, 0, 0.4053]], "relaxed_in": "r²SCAN", "before_relaxation": {"source": "a calculated one from the Alexandria database", "space_group": "Cm", "cell": {"a": 10.413, "b": 4.467, "c": 7.187, "beta": 132.69}, "sites": [["Y", "2a", 0, 0, 0], ["Y", "2a", 0.0805, 0, 0.5804], ["Cu", "2a", 0.3688, 0, 0.5612], ["Al", "2a", 0.3745, 0, 0.181], ["Al", "2a", 0.6875, 0, 0.9745], ["Al", "2a", 0.7099, 0, 0.4051]]}}, "values": {"formation_energy_eV_per_atom": -0.5, "energy_above_hull_meV_per_atom": 32, "cohesive_energy_eV_per_atom": 4.32, "band_gap_eV": 0.0, "states_at_fermi_level_per_eV_per_atom": 0.48, "unenhanced_sommerfeld_coefficient_mJ_per_K2_per_mol_of_atoms": 1.14, "density_g_per_cm3": 4.4, "volume_Å3_per_atom": 20.28, "magnetic_order": "ferromagnetic", "kind_of_order_is_decided_in_this_method": true, "net_moment_μB_per_formula_unit": 0.54, "dimensions_of_bonding": 3, "is_polar": true, "nearest_neighbours_Å": {"Cu–Al": 2.53, "Al–Al": 2.65, "Y–Al": 3.04, "Y–Cu": 3.06}, "neighbours": {"Y1": "9 Al at 3.04 to 3.26 Å, 3 Cu (1 at 3.15 and 2 at 3.31 Å) and 2 Y at 3.63 and 3.64 Å", "Y2": "3 Cu (2 at 3.06 and 1 at 3.11 Å), 9 Al at 3.06 to 3.38 Å and 2 Y at 3.63 and 3.64 Å", "Cu": "4 Al (3 at 2.53 and 1 at 2.76 Å) and 6 Y at 3.06 to 3.31 Å", "Al1": "3 Al (2 at 2.65 and 1 at 2.68 Å), 1 Cu at 2.76 Å and 6 Y at 3.06 to 3.26 Å", "Al2": "1 Cu at 2.53 Å, 3 Al (2 at 2.65 and 1 at 2.94 Å) and 6 Y at 3.04 to 3.38 Å", "Al3": "2 Cu at 2.53 Å, 2 Al at 2.68 and 2.94 Å and 6 Y (2 at 3.09, 2 at 3.13 and 2 at 3.27 Å)"}, "lowest_mixture_of_other_formulas": [{"formula": "YAl2", "space_group": "Fd-3m", "share_of_atoms": 0.5, "formation_energy_eV_per_atom": -0.581, "structure_is_from": "the Materials Project"}, {"formula": "YCuAl", "space_group": "P-62m", "share_of_atoms": 0.5, "formation_energy_eV_per_atom": -0.483, "structure_is_from": "the Materials Project"}], "energy_above_that_mixture_meV_per_atom": 32}, "notes_on_the_results": {"notes": ["Learned potentials relaxed some other structures of this formula and put them higher, and DFT didn't calculate them, so one may still be lower. The nearest is in space group P3m1, and is estimated to lie about 35 meV per atom higher.", "The relaxed crystal is itself among the listed phases, one from Alexandria.", "DFT often gives a metal weak moments that the real one lacks, so this one's may not be real."]}, "run_times": {"relaxation_and_ground_state": ["The learned potential PET-MAD, first guess at the structure, which DFT may not use (6 atoms): 23 s on 4 vCPUs (AMD EPYC).", "r²SCAN single point, 9 runs (6 atoms): from 10 s (288 k-points, light settings) to 29 s (288 k-points, spin-polarised, light settings) on 4 vCPUs (AMD EPYC), summing to 3.2 min.", "r²SCAN single point, 5 runs (spin-polarised): from 19 s to 41 s (both of those: 12 atoms, 144 k-points, light settings) on 16 vCPUs (AMD EPYC), summing to 2.3 min.", "r²SCAN relaxation, 3 runs (6 atoms): from 10 s (320 k-points, 5 steps) to 16 s (768 k-points, 4 steps) on 16 vCPUs (AMD EPYC), summing to 42 s.", "r²SCAN single point with band energies (6 atoms, 768 k-points, bands at 505 k-points, spin-polarised): 33 s on 16 vCPUs (AMD EPYC).", "Together these used 72 vCPU-minutes."]}}